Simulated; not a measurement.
{"formula": "CoSi", "space_group": "P2_13", "property": "the elastic constants, and the bulk, shear and Young's moduli", "method": {"name": "small strains, starting from the crystal as relaxed in revTPSS", "program": "VASP 6.6.1", "run_in": "revTPSS", "as_run": ["VASP strained the relaxed crystal, in revTPSS."], "in_general": "The cell is strained slightly along each independent direction, its atoms are relaxed, and the elastic constants are read from the stresses, in the ground state's own method and magnetic order. The moduli are Hill's means for a dense polycrystal at 0 K. They say how a perfect crystal gives at first, and nothing of when it yields or breaks. Our DFT code, VASP or ABINIT gives the forces and stresses, and our own scripts fit the constants to them. Outside our DFT code they also relax the atoms, and they correct VASP's stress for its cutoff."}, "notes": ["VASP strained the relaxed crystal, in revTPSS."], "values": {"bulk_modulus_in_GPa": 252, "shear_modulus_in_GPa": 134, "Young's_modulus_in_GPa": 341}, "structure": {"cell": {"a": 4.378}, "sites": [["Co", "4a", 0.1037, 0.1037, 0.1037], ["Si", "4a", 0.4063, 0.4063, 0.4063]], "relaxed_in": "revTPSS", "starting_structure": "a measured one from the Crystallography Open Database"}, "notes_on_the_results": {"notes": ["Elastic constants in GPa (atoms relaxed under strains of about 2%): C₁₁ = 430, C₁₂ = 162, C₄₄ = 134.", "A polycrystal, by Hill's mean: bulk modulus 252 GPa, shear modulus 134 GPa, Young's modulus 341 GPa, Poisson's ratio 0.27."]}, "run_times": {"this_calculation": ["The learned potential PET-OMat, finite-difference Hessian to precondition DFT's relaxation, 2 runs (8 atoms): 10 s each on 4 vCPUs (AMD EPYC).", "VASP, revTPSS relaxation in a fixed cell for the elastic constants, 2 runs (8 atoms, 16×16×16 k-mesh): 34 min (3 steps) and 47 min (6 steps) on 32 vCPUs.", "Together these used 43 vCPU-hours."]}}